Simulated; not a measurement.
{"formula": "YAgGa", "space_group": "P-6m2", "property": "optical response and colour of a metal", "method": {"name": "r²SCAN", "program": "dft", "known_error": "In our tests on 21 metals, its reflectance near 633 nm missed the measured one by 4 percentage points in the median, but by 19 to 28 in copper, TiN and AuAl₂, and in an earlier test by 38 in VN."}, "notes": ["The spectrum is that of independent particles, without local fields or spin–orbit coupling. The free electrons' damping isn't calculated, but taken as 0.1 eV. The transitions between bands are smeared by 0.1 eV, and their lifetimes, which would smooth peaks and dips, are left out.", "A reflectance is a flat surface's at normal incidence, and the colour is that of its mirror reflection in daylight. They and ε are means over polarisations. The film is free-standing and has that mean ε, and the sunlight is AM1.5G. The sphere is far smaller than the wavelength, and a value for a range is a mean over photon energy. The dip is the lowest clear local minimum from 390 to 750 nm, and its place is only rough.", "r²SCAN puts the filled d bands of Ag too high, so any transitions from them begin too low, in a true metal by some tenths of an eV.", "The lowest plasmon is taken as the first energy at which ε₁ rises through zero with an ε₂ under 2, or under 5 if that zero is sharp. The strongest peak of energy loss can lie far higher."], "caution": "The crystal's structure or ground state is in some doubt; see the notes after the results.", "values": {"unscreened_plasma_energy_of_free_electrons_eV": 3.51, "least_unscreened_plasma_energy_over_polarisations_eV": 3.32, "polarisation_of_plasmon_and_onset": "along c", "lowest_plasmon_eV": 7.46, "interband_onset_eV": null, "reflectance_percent": {"450 nm": 38, "550 nm": 55, "633 nm": 58, "650 nm": 58}, "permittivity_at_633_nm": {"ε1": -4.6, "ε2": 19}, "dip_in_reflectance": {"wavelength_nm": 420, "reflectance_percent": 36}, "interband_ε2": {"0.5 eV": 36, "0.75 eV": 40, "1 eV": 38, "1.25 eV": 27, "1.5 eV": 23, "2 eV": 18, "3 eV": 8.0, "5 eV": 8.6}, "plasmonic_quality_−ε1/ε2_at_633_nm": 0.25, "colour_CIELAB": {"L*": 79, "a*": -3, "b*": 16, "C*": 16}, "sunlight_absorbed_by_an_opaque_piece_percent": 44, "daylight_through_a_10_nm_film_percent": 31, "width_of_hyperbolic_range_eV": 0.0, "absorption_of_a_small_sphere_in_water_um2_per_um3": {"400 to 700 nm": 21, "700 to 1350 nm": 5.6}, "mean_interband_ε2_from_800_to_2500_nm": 33}, "structure": {"cell": {"a": 4.557, "c": 7.029}, "sites": [["Y", "1a", 0, 0, 0], ["Y", "1b", 0, 0, 0.5], ["Ag", "2h", "1/3", "2/3", 0.2412], ["Ga", "2i", "2/3", "1/3", 0.2813]], "relaxed_in": "r²SCAN", "starting_structure": "a calculated one from the Open Quantum Materials Database"}, "ground_state": {"method": "r²SCAN", "program": "dft", "energy_above_hull_meV_per_atom": 15, "magnetic_order": "none"}, "notes_on_the_results": {"notes": ["The free electrons' plasma energy is 3.51 eV (3.3 across c and 3.9 along c). The plasmon is given for light polarised along c, where the crystal conducts best. That polarisation's ε₁ first rises through zero at 0.60 eV, but with an ε₂ of 35 that is too damped to count as a plasmon. The lowest zero that is sharp, or has little loss, is the plasmon at 7.46 eV. By axis, the lowest plasmons are: none under 8 eV (a zero at 0.60 eV is too damped) across c and 7.46 eV (a zero at 0.60 eV is too damped) along c.", "Up to 8 eV, the mean ε₂ of the transitions between bands has local peaks of 44 at 0.9 eV and 11 at 3.6 eV. For light polarised along c, the ε₂ of the transitions between bands is already over 1 at 0.3 eV, the lowest energy that is looked at, so no onset is given. A clear window, in which it stays under 1 just above the plasmon, is looked for only where the plasmon lies under 5 eV.", "At 633 nm, depending on the polarisation, it reflects 56% across c and 62% along c, a contrast of 6 points.", "Between 0.5 and 5 eV, a small sphere of it in water absorbs with its most prominent peak at 2.64 eV, where its cross-section for each volume is 31 μm² per μm³ and ε is −0.14 + 7.5i for the polarisation that absorbs most. By 5 eV that cross-section has risen further, to 68. The sphere's plasmon needs ε₁ near −3.5 and a small ε₂.", "From 2.66 eV to 4.21 eV, ε₁ is negative for one polarisation and positive for another, and that is the widest of several such stretches. But to count as hyperbolic it has to be larger in size than ε₂ in both, and no such range is 0.05 eV wide. Within that stretch it comes nearest at 3.52 eV, where ε is 4.2 + 13i across c and −2.3 + 8.5i along c.", "The remaining notes are on the crystal's structure and ground state.", "The crystal lies 15 meV per atom above another structure of this formula, one built by analogy with a form of CeAgGa, in space group Imm2."]}, "run_times": {"this_property": ["r²SCAN single point with independent-particle optics (6 atoms, 600 k-points, 91 bands, k·p interpolation between the k-points): 80 s on 4 vCPUs (Intel Xeon)."]}}